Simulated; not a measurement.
{"formula": "CaLa2YSb4", "space_group": "P2/m", "property": "relaxed structure and formation energy", "method": {"name": "r²SCAN+rVV10", "program": "dft"}, "notes": ["A learned potential took the relaxation's first steps, and DFT finished it. No distortion of lower symmetry was looked for, except any that an order of spins or orbitals brings, so the crystal may be unstable against one.", "The values with spin–orbit coupling rest on a further run, with no atom moved. All the others leave it out.", "The hull is built from a list of measured and predicted phases of these elements, in the same method. Most of those were relaxed by a learned potential and then loosely by DFT, which in a few left the potential's cell as it was.", "In our tests the cohesive energies of 22 transition metals missed by 0.4 eV per atom on average, and a compound carries its elements' errors in proportion.", "The states at the Fermi level are averaged over about 0.1 eV.", "A label such as La1 counts that element's sites, in the structure's order.", "Our list of phases has no other structure of this formula, so none was compared."], "structure": {"cell": {"a": 7.755, "b": 4.545, "c": 7.906, "beta": 109.7}, "sites": [["Ca", "1a", 0, 0, 0], ["La", "1e", 0.5, 0.5, 0], ["La", "1g", 0.5, 0, 0.5], ["Y", "1f", 0, 0.5, 0.5], ["Sb", "2m", 0.2388, 0, 0.7421], ["Sb", "2n", 0.2419, 0.5, 0.2522]], "relaxed_in": "r²SCAN+rVV10", "before_relaxation": {"source": "a calculated one from the Alexandria database", "space_group": "P2/m", "cell": {"a": 7.755, "b": 4.57, "c": 7.965, "beta": 109.77}, "sites": [["Ca", "1a", 0, 0, 0], ["La", "1e", 0.5, 0.5, 0], ["La", "1g", 0.5, 0, 0.5], ["Y", "1f", 0, 0.5, 0.5], ["Sb", "2m", 0.2395, 0, 0.7421], ["Sb", "2n", 0.2428, 0.5, 0.2527]]}}, "values": {"formation_energy_eV_per_atom": -1.317, "energy_above_hull_meV_per_atom": 66, "cohesive_energy_eV_per_atom": 4.59, "band_gap_eV": 0.0, "states_at_fermi_level_per_eV_per_atom": 0.5, "unenhanced_sommerfeld_coefficient_mJ_per_K2_per_mol_of_atoms": 1.17, "density_g_per_cm3": 5.66, "volume_Å3_per_atom": 32.79, "magnetic_order": "none", "formation_energy_with_spin_orbit_eV_per_atom": -1.327, "band_gap_with_spin_orbit_eV": 0.0, "states_at_fermi_level_with_spin_orbit_per_eV_per_atom": 0.5, "dimensions_of_bonding": 3, "is_polar": false, "nearest_neighbours_Å": {"Y–Sb": 3.14, "Ca–Sb": 3.18, "La–Sb": 3.22}, "neighbours": {"Ca": "6 Sb at 3.18 Å [octahedron, angles 87 to 93°]", "La1": "6 Sb (4 at 3.26 and 2 at 3.27 Å) [octahedron]", "La2": "6 Sb at 3.22 Å [octahedron]", "Y": "6 Sb at 3.14 Å [octahedron]", "Sb1": "2 Y at 3.14 Å, 1 Ca at 3.18 Å and 3 La (1 at 3.22 and 2 at 3.26 Å)", "Sb2": "1 Y at 3.14 Å, 2 Ca at 3.18 Å and 3 La (2 at 3.22 and 1 at 3.27 Å)"}, "lowest_mixture_of_other_formulas": [{"formula": "LaSb", "space_group": "Fm-3m", "share_of_atoms": 0.5, "formation_energy_eV_per_atom": -1.52, "structure_is_from": "the Materials Project"}, {"formula": "CaSb", "space_group": "P-62m", "share_of_atoms": 0.25, "formation_energy_eV_per_atom": -1.09, "structure_is_by_analogy": true}, {"formula": "YSb", "space_group": "Fm-3m", "share_of_atoms": 0.25, "formation_energy_eV_per_atom": -1.405, "structure_is_from": "the Materials Project"}], "energy_above_that_mixture_meV_per_atom": 66}, "notes_on_the_results": {"notes": ["The formation energy is relative to fcc Ca, double hcp La, hcp Y (ferromagnetic in r²SCAN+rVV10, unlike the real metal; the moments lower that metal by about 40 meV per Y atom) and rhombohedral Sb.", "No lower state came from starting with parallel or opposed spins."], "on_the_method": {"known_error": "On compounds with a large volume per atom in our tests, it missed measured formation enthalpies by 0.06 eV per atom and volumes by 1.7% on average. Its competing phases and elements may have used any of our builds. Put on one zero, their energies agreed within 0.13 meV per atom in nine of ten, but about one magnetic run in fifty ended in another state."}}, "run_times": {"relaxation_and_ground_state": ["The learned potential PET-MAD, first guess at the structure, which DFT may not use (8 atoms): 11 s on 4 vCPUs (AMD EPYC).", "r²SCAN+rVV10 single point, 4 runs (8 atoms): from 11 s (120 k-points, light settings) to 15 s (36 k-points, spin-polarised) on 4 vCPUs, summing to 53 s.", "r²SCAN+rVV10 single point, 9 runs: from 6 s (8 atoms, 120 k-points, spin-polarised, light settings) to 14 s (16 atoms, 60 k-points, spin-polarised, light settings) on 16 vCPUs, summing to 95 s.", "r²SCAN+rVV10 relaxation, 2 runs (8 atoms, 4 steps): 13 s (144 k-points) and 17 s (336 k-points) on 16 vCPUs (AMD EPYC).", "r²SCAN+rVV10 single point with band energies (8 atoms, 168 k-points, bands at 270 k-points): 12 s on 16 vCPUs (AMD EPYC).", "r²SCAN+rVV10 single point with density of states (8 atoms, 80 k-points, 640-point k-mesh for the density of states): 11 s on 16 vCPUs (AMD EPYC).", "r²SCAN+rVV10+SOC single point with density of states (8 atoms, 80 k-points, 640-point k-mesh for the density of states): 34 s on 16 vCPUs (AMD EPYC).", "Together these used 53 vCPU-minutes."]}}